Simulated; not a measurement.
{"formula": "ReH2Cl6", "space_group": "C2/c", "property": "magnetic ground state among collinear orders", "method": {"name": "r²SCAN+rVV10", "program": "dft", "known_error": "On insulators without a U in our tests, it told rightly whether a magnet has a net moment or is an antiferromagnet in 124 of 135, missed measured ordered moments by 0.4 μB on average, and gave an order to 9 of 22 that really have none. Its competing phases and elements may have used any of our builds. Put on one zero, their energies agreed within 0.13 meV per atom in nine of ten, but about one magnetic run in fifty ended in another state."}, "notes": ["The moments are spins alone, and a site's is that within a sphere whose radius is about 0.4 of its atom's shortest bond. That holds only a third to three quarters of a 4d or 5d ion's spin.", "A label such as Cl1 counts that element's sites, in the structure's order.", "The values with spin–orbit coupling rest on a further run, with no atom moved and the spins started along c. All the others leave it out.", "Without a U, the gap in r²SCAN+rVV10 of a compound with moments on an open d shell can be several times too narrow.", "With spin–orbit coupling a gap in r²SCAN+rVV10 is usually too narrow, so it needn't be nearer the real one than the gap without.", "The magnetic orders were compared without spin–orbit coupling, which is strong on Re, and can change which is lowest."], "caution": "Some of these results are doubtful; see the notes after them.", "values": {"magnetic_order": "antiferromagnetic", "kind_of_order_is_decided_in_this_method": true, "net_moment_μB_per_formula_unit": 0.0, "site_moments_μB": {"Re": [1.63, -1.63], "Cl1": [0.05, -0.05, 0.03, -0.03], "Cl2": [0.14, -0.14]}, "with_spin_orbit": {"sizes_of_spin_moments_μB": {"Re": 1.59}}, "without_it_on_the_same_k_points": {"sizes_of_spin_moments_μB": {"Re": 1.63}}, "list_of_orders": [{"order": "the ground state's order (spins opposed in half of the Re–Re pairs at 3.58 Å and all at 7.32 Å)", "energy_meV_per_magnetic_atom": -9.0}, {"order": "spins opposed in half of the Re–Re pairs at 3.58 Å and half at 7.32 Å", "energy_meV_per_magnetic_atom": -8.6}, {"order": "spins opposed in all of the Re–Re pairs at 3.58 Å and all at 7.32 Å", "energy_meV_per_magnetic_atom": -7.8}, {"order": "spins opposed in all of the Re–Re pairs at 3.58 Å and none at 7.32 Å", "energy_meV_per_magnetic_atom": -7.2}, {"order": "parallel spins", "energy_meV_per_magnetic_atom": 0}]}, "structure": {"cell": {"a": 12.301, "b": 10.832, "c": 5.979, "beta": 97.87}, "sites": [["Re", "4e", 0, 0.092, 0.25], ["H", "8f", 0.124, 0.4754, 0.7967], ["Cl", "8f", 0.1102, 0.0746, 0.6093], ["Cl", "8f", 0.1146, 0.2337, 0.1319], ["Cl", "8f", 0.1292, 0.4093, 0.6168]], "relaxed_in": "r²SCAN+rVV10", "starting_structure": "a calculated one from the Alexandria database"}, "ground_state": {"method": "r²SCAN+rVV10", "program": "dft", "energy_above_hull_meV_per_atom": 19}, "notes_on_the_results": {"notes": ["By their coarse meshes of k-points, the list's energies can be several meV off.", "Spins are opposed in half of the Re–Re pairs at 3.59 Å. The spins form (1 1 −1) layers 1.6 to 3.4 Å apart, two up and two down.", "This is the lowest state found from 17 collinear starts. The list's distances and energies, per Re, are from rougher runs with fewer k-points, on one structure close to the final one. With the two compared states relaxed and with the full k-points, this state lies 7.8 meV per Re below parallel spins. The list leaves out further states, from −0.8 up.", "In its magnetic order, a distortion strains the crystal by up to 0.3% and shifts atoms by up to 0.02 Å, which is averaged out in the structure that is given."]}}